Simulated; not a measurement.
{"material": "NiSi on AlAs(001)", "family": "semiconductors under one contact", "design": {"semiconductor": "AlAs", "face": "(001)", "contact": "NiSi"}, "name": "NiSi on AlAs(001)", "semiconductor": "AlAs", "semiconductor_face": "(001)", "contact": "NiSi", "contact_structure": "MnP type", "contact_space_group": "Pnma", "spin": "none, so any magnetic order is left out", "terminating_element": null, "segregated_element": null, "method": "Periodic cells of alternating semiconductor and contact, each with two interfaces and its own orientation of the contact, which takes the strain. The learned potential PET-MAD chose each cell's endings and arrangement. Our DFT code then relaxed all but the semiconductor's middle in r²SCAN (PAW, 480 eV). A barrier joins r²SCAN's Fermi level to the bulk's HSE06 band edges through the electrostatic potential in that middle, with spin–orbit coupling in the valence edge. It and the interface energy are means of the cell's two interfaces. The interface energy is against the bulk semiconductor and the strained contact, whose strain energy is the learned potential's, at the chemical potentials given, which are in the middle of any range that is left free, and against the pure element for any added atoms. That with no reservoir has each cell at the potentials that favour it least, of those that the two crystals allow. A relaxation has settled once its forces are under 0.12 eV/Å and the next step promises under 0.03 eV, or once they are under 0.35 eV/Å and two steps have gained under 0.03 eV.", "check_against_measurements": {"summary": "The calculated electron barriers were compared with 84 published values, for cleanly laid metals and a few silicides on 16 semiconductors, and their difference between two semiconductors under one contact was 0.42 eV off (root mean square), or 0.38 eV without two partly finished cases. Diamond, SiC, GaN and ZnO were then set aside, as their barriers had been 0.6 to 1.2 eV off in separate checks of changing the contact, and on the other eleven it was 0.30 eV off, against 0.58 eV for predicting none, with barriers that were 0.16 eV too low on average, and nearly 0.4 eV on ZnS, ZnTe and CdTe. The difference between two contacts on one III–V crystal was worse than predicting none, and so was that between two nitrides or other such compounds on Si or Ge. On Ge, counting a later comparison, six of the seven contacts that were calculated under 0.35 eV measure 0.49 to 0.60. The ordered alloys, InAs, GaSb, AlSb, AlP, BP, BAs, BeTe, CdSe, the polar faces of CdS, compound contacts on any of these but Si and Ge, hole barriers, interface energies and the effect of changing the face are unchecked.", "properties": {"electron barrier": {"bar": "missed, with an error in a change of 0.42 eV, against a bar of 0.40 and 1.50 for predicting no change, once two partly finished cases are counted", "least_change_taken_as_resolved": "0.45 eV"}}, "failed": {"a barrier's change between two contacts on one III–V crystal": "an error in a change of 0.22 eV, against a bar of 0.40 and 0.17 for predicting no change", "a barrier's change between two nitrides or other such compounds on Si or Ge": "an error in a change of 0.36 eV, against a bar of 0.40 and 0.26 for predicting no change"}}, "notes": ["arsenic's chemical potential is against its layers as r²SCAN relaxed them, which lie much further apart than in grey arsenic", "every interface is clean and at 0 K; the search lets the outer 3 to 4 Å of each crystal mix, which for a reactive metal can take up most or all of the contact, as that may be only 11 Å thick", "the search is short and can miss the lowest arrangement, and the barriers have no image lowering or band bending", "the k-mesh is shifted to leave out the zone's centre, so states at a band's very edge aren't sampled; a negative barrier means that the Fermi level lies in the band, and its size is rough", "VASP supplied the band edges' small steps from the k-mesh to the true extrema, and the spin–orbit shift"], "caution": "Some of these results are doubtful; see the notes after them.", "electron_barrier_eV": 0.88, "hole_barrier_eV": 1.11, "hse06_band_gap_eV": 1.99, "interface_energy_J_per_m2": 1.5, "interface_energy_with_no_reservoir_J_per_m2": 2.13, "values_are": "means over the cells", "cells_without_a_result": 0, "barrier_standard_error_eV": 0.07, "barrier_standard_error_is": "from the 0.14 eV by which such a contact's cells usually scatter", "chemical_potentials_against_the_elements_eV": {"Al": -0.63, "As": -0.63, "Ni": -0.48, "Si": -0.48}, "cells": [{"contact_face": "(100)", "contact_strains_percent": [3.2, -2.3], "area_angstrom2": 112.8, "formula": "Al57As56Ni85Si71", "electron_barrier_eV": 0.8, "hole_barrier_eV": 1.19, "interface_energy_J_per_m2": 1.52, "rough_electron_barriers_at_the_semiconductors_upper_and_lower_faces_from_the_field_in_its_middle_eV": [0.86, 0.74], "k_mesh": [4, 2, 1], "largest_force_eV_per_angstrom": 0.067, "relaxation_settled": true, "thickest_mixed_layer_angstrom": 0.8, "contact_atoms": 156, "contact_atoms_over_3.6_angstrom_from_the_semiconductors": 106, "structure_from_the_learned_potential": {"lattice_angstrom": [[4.014, 8.028, 0.0], [-12.041, 4.014, 0.0], [-4.616, 1.387, 39.117]], "species": ["Ni", "Ni", "Ni", "Ni", "Ni", "Ni", "Ni", "Ni", "Ni", "Ni", "Ni", "Ni", "Si", "Si", "Si", "Si", "Si", "Si", "Si", "Si", "Si", "Si", "Si", "Al", "Ni", "Ni", "Ni", "Ni", "Ni", "Ni", "Ni", "Ni", "Ni", "Ni", "Ni", "Ni", "As", "As", "As", "As", "As", "As", "As", "Al", "Al", "Al", "Al", "Al", "Al", "Al", "As", "As", "As", "As", "As", "As", "As", "Al", "Al", "Al", "Al", "Al", "Al", "Al", "As", "As", "As", "As", "As", "As", "As", "Al", "Al", "Al", "Al", "Al", "Al", "Al", "As", "As", "As", "As", "As", "As", "As", "Al", "Al", "Al", "Al", "Al", "Al", "Al", "As", "As", "As", "As", "As", "As", "As", "Al", "Al", "Al", "Al", "Al", "Al", "Al", "As", "As", "As", "As", "As", "As", "As", "Al", "Al", "Al", "Al", "Al", "Al", "Al", "As", "As", "As", "As", "As", "As", "As", "Al", "Al", "Al", "Al", "Al", "Al", "Al", "As", "As", "As", "As", "As", "As", "As", "Al", "Al", "Al", "Al", "Al", "Al", "Al", "Ni", "Ni", "Ni", "Ni", "Ni", "Ni", "Ni", "Ni", "Ni", "Ni", "Ni", "Ni", "Si", "Si", "Si", "Si", "Si", "Si", "Si", "Ni", "Si", "Si", "Si", "Si", "Si", "Ni", "Ni", "Ni", "Ni", "Ni", "Ni", "Ni", "Ni", "Ni", "Ni", "Ni", "Ni", "Si", "Si", "Si", "Si", "Si", "Si", "Si", "Si", "Si", "Si", "Si", "Si", "Ni", "Ni", "Ni", "Ni", "Ni", "Ni", "Ni", "Ni", "Ni", "Ni", "Ni", "Ni", "Si", "Si", "Si", "Si", "Si", "Si", "Si", "Si", "Si", "Si", "Si", "Si", "Ni", "Ni", "Ni", "Ni", "Ni", "Ni", "Ni", "Ni", "Ni", "Ni", "Ni", "Ni", "Si", "Si", "Si", "Si", "Si", "Si", "Si", "Si", "Si", "Si", "Si", "Si", "Ni", "Ni", "Ni", "Ni", "Ni", "Ni", "Ni", "Ni", "Ni", "Ni", "Ni", "Ni", "Si", "Si", "Si", "Si", "Si", "Si", "Si", "Si", "Si", "Si", "Si", "Si"], "cartesian_positions_angstrom": [[-10.549, 5.295, -15.358], [-5.87, 9.957, -15.321], [0.138, 8.003, -15.299], [0.774, 4.623, -15.297], [-5.166, 6.681, -15.219], [-4.464, 3.402, -15.231], [2.497, 6.808, -15.22], [-3.459, 8.918, -15.196], [-8.17, 4.23, -15.205], [-2.194, 2.118, -15.182], [-8.849, 7.532, -15.165], [-2.82, 5.54, -15.143], [-0.073, 2.637, -14.405], [-7.375, 11.387, -14.388], [-1.318, 9.51, -14.308], [-0.701, 6.065, -14.29], [-6.055, 4.735, -14.263], [-6.647, 8.055, -14.2], [-4.384, 10.415, -13.735], [-9.108, 5.756, -13.595], [1.559, 8.304, -13.576], [-2.916, 3.762, -13.547], [2.181, 5.066, -13.569], [-3.671, 7.275, -13.334], [-11.224, 5.136, -12.967], [-6.478, 9.96, -12.836], [0.138, 4.305, -12.828], [3.183, 7.014, -12.801], [-0.561, 7.903, -12.767], [-8.243, 7.766, -12.699], [-7.629, 4.239, -12.692], [-1.557, 2.16, -12.687], [-5.959, 6.398, -12.654], [-5.028, 3.391, -12.626], [-2.714, 9.395, -12.595], [-2.069, 5.676, -12.548], [-3.763, 1.73, -11.58], [-4.153, 5.372, -11.506], [-0.025, 6.112, -11.364], [-4.315, 10.466, -11.314], [0.234, 2.528, -11.227], [-7.91, 6.018, -11.211], [-8.127, 9.574, -11.18], [-5.984, 2.03, -10.274], [-2.096, 5.962, -10.0], [-1.862, 2.039, -9.986], [1.927, 6.034, -9.869], [-5.879, 6.026, -9.852], [-9.923, 6.059, -9.81], [-6.174, 10.019, -9.816], [-2.032, 8.07, -8.7], [-6.016, 3.922, -8.602], [2.031, 8.073, -8.546], [-2.045, 4.004, -8.533], [-10.081, 4.026, -8.465], [-5.95, 8.02, -8.45], [2.01, 4.047, -8.418], [-0.043, 8.048, -7.187], [-8.0, 3.978, -7.126], [-4.045, 3.98, -7.114], [-3.92, 8.041, -7.097], [-0.042, 4.027, -7.076], [-7.999, 8.026, -7.051], [3.981, 8.048, -7.046], [-0.011, 2.027, -5.662], [-0.01, 6.059, -5.711], [-8.021, 5.989, -5.695], [-8.021, 10.04, -5.665], [-4.024, 1.983, -5.698], [-4.008, 6.008, -5.706], [-4.004, 10.032, -5.677], [-6.021, 10.034, -4.257], [-10.034, 6.021, -4.257], [-6.021, 2.007, -4.257], [-6.021, 6.021, -4.257], [2.007, 6.021, -4.257], [-2.007, 2.007, -4.257], [-2.007, 6.021, -4.257], [-10.034, 4.014, -2.838], [2.007, 4.014, -2.838], [-6.021, 4.014, -2.838], [-6.021, 8.028, -2.838], [2.007, 8.028, -2.838], [-2.007, 4.014, -2.838], [-2.007, 8.028, -2.838], [-4.014, 8.028, -1.419], [-8.028, 4.014, -1.419], [0.0, 8.028, -1.419], [-4.014, 4.014, -1.419], [-8.028, 8.028, -1.419], [0.0, 0.0, -1.419], [0.0, 4.014, -1.419], [-4.014, 10.034, 0.0], [-8.028, 6.021, 0.0], [-4.014, 2.007, 0.0], [-4.014, 6.021, 0.0], [-8.028, 10.034, 0.0], [0.0, 2.007, 0.0], [0.0, 6.021, 0.0], [-2.007, 6.021, 1.419], [-6.021, 2.007, 1.419], [2.007, 6.021, 1.419], [-2.007, 2.007, 1.419], [-6.021, 6.021, 1.419], [-6.021, 10.034, 1.419], [-10.034, 6.021, 1.419], [-2.007, 8.028, 2.838], [-6.021, 4.014, 2.838], [2.007, 8.028, 2.838], [-2.007, 4.014, 2.838], [-6.021, 8.028, 2.838], [-10.034, 4.014, 2.838], [2.007, 4.014, 2.838], [0.0, 4.014, 4.257], [0.0, 8.028, 4.257], [-8.028, 8.028, 4.257], [0.0, 0.0, 4.257], [-4.014, 4.014, 4.257], [-4.014, 8.028, 4.257], [-8.028, 4.014, 4.257], [0.07, 6.02, 5.635], [-4.045, 2.005, 5.678], [-7.99, 10.033, 5.744], [0.021, 2.0, 5.707], [-4.024, 6.032, 5.674], [-4.057, 10.014, 5.704], [-8.06, 6.038, 5.691], [-1.947, 6.053, 6.974], [-2.028, 1.89, 7.047], [-2.049, 9.99, 7.075], [-6.043, 6.052, 7.075], [2.016, 5.985, 7.13], [-10.029, 6.089, 7.187], [-5.994, 10.081, 7.232], [-1.98, 4.002, 8.292], [-6.136, 3.993, 8.456], [1.927, 7.969, 8.518], [-1.894, 7.979, 8.51], [-9.911, 4.123, 8.642], [-6.072, 8.003, 8.652], [1.95, 4.057, 8.668], [-4.005, 4.262, 9.602], [-3.915, 7.554, 9.799], [3.942, 8.053, 9.893], [-7.768, 4.928, 10.07], [-0.304, 3.869, 10.086], [0.023, 7.652, 10.099], [-8.115, 8.545, 10.164], [-1.969, 5.661, 10.24], [-5.227, 9.32, 11.097], [-9.815, 4.328, 11.097], [-5.92, 3.778, 11.124], [-6.592, 6.905, 11.115], [1.737, 3.945, 11.151], [-3.744, 2.473, 11.204], [-4.22, 5.797, 11.342], [-2.621, 9.222, 11.441], [-7.474, 10.419, 11.418], [0.111, 1.814, 11.418], [0.147, 5.83, 11.856], [-8.06, 3.064, 11.86], [-8.859, 6.415, 11.882], [-2.014, 1.266, 11.943], [2.455, 5.961, 11.983], [-2.736, 4.268, 12.032], [-1.884, 6.73, 12.22], [-4.154, 7.798, 12.33], [-0.188, 8.37, 12.307], [-5.895, 5.424, 12.764], [-6.659, 8.768, 12.768], [-5.236, 2.294, 12.823], [0.165, 3.592, 12.79], [-11.284, 4.16, 12.86], [-9.103, 4.665, 13.601], [-9.728, 8.044, 13.618], [1.652, 7.44, 13.628], [-4.494, 9.535, 13.718], [-3.09, 2.597, 13.723], [-7.44, 6.814, 13.699], [-3.732, 5.987, 13.742], [-6.814, 3.559, 13.769], [-1.441, 4.834, 13.791], [-2.224, 8.316, 13.83], [-0.715, 1.625, 13.821], [-8.136, 10.233, 13.824], [-0.02, 8.698, 14.63], [-4.643, 4.051, 14.648], [-6.04, 10.839, 14.655], [-5.318, 7.467, 14.63], [-10.612, 6.125, 14.594], [0.694, 5.52, 14.477], [-2.279, 6.458, 15.374], [-3.005, 9.83, 15.406], [-8.307, 8.444, 15.324], [-7.682, 5.102, 15.343], [3.056, 7.816, 15.335], [-1.641, 3.092, 15.388], [0.918, 7.228, 16.194], [-3.77, 2.515, 16.225], [-5.12, 9.241, 16.228], [-4.428, 5.886, 16.212], [-9.787, 4.584, 16.219], [1.596, 3.939, 16.163], [-1.47, 8.386, 16.323], [-6.132, 3.719, 16.327], [-7.474, 10.41, 16.332], [-6.796, 7.041, 16.29], [-0.072, 1.713, 16.305], [-0.745, 5.053, 16.265], [-2.213, 1.137, 17.174], [-2.89, 4.48, 17.164], [-8.276, 3.168, 17.188], [-3.599, 7.825, 17.188], [-8.929, 6.534, 17.155], [2.454, 5.843, 17.172], [-0.554, 6.831, 17.879], [-5.258, 2.147, 17.897], [-6.591, 8.843, 17.895], [-5.915, 5.498, 17.891], [-11.251, 4.182, 17.9], [0.14, 3.516, 17.863], [1.571, 7.388, 18.756], [-3.122, 2.684, 18.754], [-4.465, 9.39, 18.764], [-3.79, 6.015, 18.755], [-9.127, 4.739, 18.764], [-9.784, 8.07, 18.756], [-2.104, 8.224, 18.847], [-6.788, 3.558, 18.854], [-8.104, 10.268, 18.847], [-7.442, 6.908, 18.839], [-0.74, 1.576, 18.84], [-1.414, 4.892, 18.832], [0.021, 8.769, 19.721], [-4.666, 4.083, 19.715], [-5.968, 10.826, 19.722], [-5.308, 7.442, 19.712], [-10.664, 6.143, 19.715], [0.705, 5.442, 19.711], [-2.327, 6.414, 20.43], [-2.991, 9.775, 20.433], [-8.3, 8.479, 20.431], [-7.649, 5.126, 20.44], [3.052, 7.806, 20.425], [-1.646, 3.102, 20.423], [0.93, 7.224, 21.296], [-3.771, 2.543, 21.28], [-5.12, 9.238, 21.303], [-4.458, 5.865, 21.304], [-9.765, 4.61, 21.306], [1.609, 3.916, 21.309], [-1.469, 8.345, 21.376], [-6.148, 3.685, 21.385], [-7.445, 10.435, 21.388], [-6.782, 7.064, 21.386], [-0.093, 1.722, 21.391], [-0.77, 5.028, 21.391], [-2.218, 1.144, 22.236], [-2.893, 4.49, 22.259], [-8.286, 3.162, 22.26], [-3.609, 7.809, 22.249], [-8.896, 6.55, 22.282], [2.488, 5.826, 22.265], [-0.562, 6.808, 22.968], [-5.277, 2.116, 22.935], [-6.612, 8.841, 22.982], [-5.984, 5.48, 22.964], [-11.216, 4.216, 22.983], [0.149, 3.533, 23.002]]}, "structure_relaxed_in_r2scan": {"lattice_angstrom": [[4.014, 8.028, 0.0], [-12.041, 4.014, 0.0], [-4.611, 1.382, 39.091]], "species": ["Ni", "Ni", "Ni", "Ni", "Ni", "Ni", "Ni", "Ni", "Ni", "Ni", "Ni", "Ni", "Si", "Si", "Si", "Si", "Si", "Si", "Si", "Si", "Si", "Si", "Si", "Al", "Ni", "Ni", "Ni", "Ni", "Ni", "Ni", "Ni", "Ni", "Ni", "Ni", "Ni", "Ni", "As", "As", "As", "As", "As", "As", "As", "Al", "Al", "Al", "Al", "Al", "Al", "Al", "As", "As", "As", "As", "As", "As", "As", "Al", "Al", "Al", "Al", "Al", "Al", "Al", "As", "As", "As", "As", "As", "As", "As", "Al", "Al", "Al", "Al", "Al", "Al", "Al", "As", "As", "As", "As", "As", "As", "As", "Al", "Al", "Al", "Al", "Al", "Al", "Al", "As", "As", "As", "As", "As", "As", "As", "Al", "Al", "Al", "Al", "Al", "Al", "Al", "As", "As", "As", "As", "As", "As", "As", "Al", "Al", "Al", "Al", "Al", "Al", "Al", "As", "As", "As", "As", "As", "As", "As", "Al", "Al", "Al", "Al", "Al", "Al", "Al", "As", "As", "As", "As", "As", "As", "As", "Al", "Al", "Al", "Al", "Al", "Al", "Al", "Ni", "Ni", "Ni", "Ni", "Ni", "Ni", "Ni", "Ni", "Ni", "Ni", "Ni", "Ni", "Si", "Si", "Si", "Si", "Si", "Si", "Si", "Ni", "Si", "Si", "Si", "Si", "Si", "Ni", "Ni", "Ni", "Ni", "Ni", "Ni", "Ni", "Ni", "Ni", "Ni", "Ni", "Ni", "Si", "Si", "Si", "Si", "Si", "Si", "Si", "Si", "Si", "Si", "Si", "Si", "Ni", "Ni", "Ni", "Ni", "Ni", "Ni", "Ni", "Ni", "Ni", "Ni", "Ni", "Ni", "Si", "Si", "Si", "Si", "Si", "Si", "Si", "Si", "Si", "Si", "Si", "Si", "Ni", "Ni", "Ni", "Ni", "Ni", "Ni", "Ni", "Ni", "Ni", "Ni", "Ni", "Ni", "Si", "Si", "Si", "Si", "Si", "Si", "Si", "Si", "Si", "Si", "Si", "Si", "Ni", "Ni", "Ni", "Ni", "Ni", "Ni", "Ni", "Ni", "Ni", "Ni", "Ni", "Ni", "Si", "Si", "Si", "Si", "Si", "Si", "Si", "Si", "Si", "Si", "Si", "Si"], "cartesian_positions_angstrom": [[-10.564, 5.293, -15.334], [-5.862, 9.939, -15.293], [0.157, 8.012, -15.303], [0.778, 4.636, -15.286], [-5.178, 6.696, -15.214], [-4.47, 3.414, -15.249], [2.504, 6.82, -15.196], [-3.467, 8.895, -15.222], [-8.187, 4.232, -15.2], [-2.185, 2.148, -15.181], [-8.852, 7.527, -15.149], [-2.825, 5.569, -15.145], [-0.074, 2.654, -14.373], [-7.37, 11.361, -14.366], [-1.326, 9.505, -14.343], [-0.717, 6.08, -14.29], [-6.082, 4.732, -14.272], [-6.669, 8.046, -14.178], [-4.316, 10.393, -13.742], [-9.136, 5.728, -13.56], [1.586, 8.347, -13.594], [-2.912, 3.8, -13.562], [2.177, 5.06, -13.553], [-3.667, 7.302, -13.316], [-11.252, 5.119, -12.959], [-6.412, 9.959, -12.82], [0.138, 4.347, -12.825], [3.165, 7.022, -12.784], [-0.501, 7.919, -12.793], [-8.268, 7.751, -12.693], [-7.634, 4.211, -12.693], [-1.585, 2.193, -12.699], [-5.926, 6.386, -12.663], [-5.008, 3.45, -12.673], [-2.634, 9.385, -12.579], [-2.075, 5.702, -12.549], [-3.867, 1.768, -11.534], [-4.145, 5.401, -11.486], [-0.014, 6.148, -11.369], [-4.257, 10.387, -11.304], [0.209, 2.537, -11.24], [-7.934, 5.989, -11.243], [-8.09, 9.566, -11.199], [-5.998, 1.982, -10.172], [-2.09, 5.952, -10.008], [-1.894, 2.053, -10.001], [1.952, 6.056, -9.891], [-5.895, 6.023, -9.872], [-9.946, 6.052, -9.828], [-6.146, 10.009, -9.824], [-2.043, 8.026, -8.649], [-6.021, 3.929, -8.584], [2.03, 8.086, -8.545], [-2.038, 4.006, -8.52], [-10.077, 4.018, -8.47], [-5.955, 8.009, -8.448], [2.015, 4.055, -8.441], [-0.035, 8.036, -7.177], [-8.009, 3.983, -7.123], [-4.043, 3.985, -7.11], [-3.94, 8.025, -7.078], [-0.031, 4.024, -7.085], [-8.002, 8.03, -7.061], [3.984, 8.046, -7.057], [-0.008, 2.025, -5.66], [-0.005, 6.05, -5.698], [-8.023, 5.996, -5.687], [-8.023, 10.042, -5.662], [-4.022, 1.983, -5.691], [-4.01, 6.002, -5.684], [-4.005, 10.032, -5.67], [-6.021, 10.034, -4.257], [-10.034, 6.021, -4.257], [-6.021, 2.007, -4.257], [-6.021, 6.021, -4.257], [2.007, 6.021, -4.257], [-2.007, 2.007, -4.257], [-2.007, 6.021, -4.257], [-10.034, 4.014, -2.838], [2.007, 4.014, -2.838], [-6.021, 4.014, -2.838], [-6.021, 8.028, -2.838], [2.007, 8.028, -2.838], [-2.007, 4.014, -2.838], [-2.007, 8.028, -2.838], [-4.014, 8.028, -1.419], [-8.028, 4.014, -1.419], [0.0, 8.028, -1.419], [-4.014, 4.014, -1.419], [-8.028, 8.028, -1.419], [0.0, 0.0, -1.419], [0.0, 4.014, -1.419], [-4.014, 10.034, 0.0], [-8.028, 6.021, 0.0], [-4.014, 2.007, 0.0], [-4.014, 6.021, 0.0], [-8.028, 10.034, 0.0], [0.0, 2.007, 0.0], [0.0, 6.021, 0.0], [-2.007, 6.021, 1.419], [-6.021, 2.007, 1.419], [2.007, 6.021, 1.419], [-2.007, 2.007, 1.419], [-6.021, 6.021, 1.419], [-6.021, 10.034, 1.419], [-10.034, 6.021, 1.419], [-2.007, 8.028, 2.838], [-6.021, 4.014, 2.838], [2.007, 8.028, 2.838], [-2.007, 4.014, 2.838], [-6.021, 8.028, 2.838], [-10.034, 4.014, 2.838], [2.007, 4.014, 2.838], [0.0, 4.014, 4.257], [0.0, 8.028, 4.257], [-8.028, 8.028, 4.257], [0.0, 0.0, 4.257], [-4.014, 4.014, 4.257], [-4.014, 8.028, 4.257], [-8.028, 4.014, 4.257], [0.071, 6.015, 5.616], [-4.041, 2.01, 5.67], [-7.99, 10.032, 5.736], [0.014, 2.003, 5.696], [-4.04, 6.031, 5.661], [-4.064, 10.015, 5.702], [-8.063, 6.039, 5.674], [-1.955, 6.049, 6.942], [-2.029, 1.901, 7.062], [-2.045, 9.995, 7.076], [-6.057, 6.058, 7.082], [2.012, 5.993, 7.132], [-10.031, 6.087, 7.178], [-6.003, 10.074, 7.254], [-1.98, 4.024, 8.298], [-6.118, 4.008, 8.439], [1.909, 7.975, 8.515], [-1.882, 7.962, 8.464], [-9.915, 4.13, 8.623], [-6.065, 7.986, 8.68], [1.94, 4.05, 8.648], [-4.008, 4.284, 9.62], [-3.876, 7.616, 9.806], [3.939, 8.012, 9.877], [-7.778, 4.921, 10.049], [-0.279, 3.893, 10.073], [-0.008, 7.61, 10.093], [-8.132, 8.56, 10.141], [-1.966, 5.668, 10.275], [-5.228, 9.325, 11.1], [-9.827, 4.34, 11.095], [-5.93, 3.793, 11.126], [-6.597, 6.902, 11.106], [1.74, 3.911, 11.185], [-3.679, 2.467, 11.195], [-4.248, 5.841, 11.33], [-2.634, 9.262, 11.474], [-7.501, 10.405, 11.425], [0.027, 1.798, 11.418], [0.143, 5.817, 11.887], [-8.088, 3.065, 11.883], [-8.839, 6.413, 11.903], [-2.027, 1.179, 12.004], [2.458, 5.922, 12.008], [-2.775, 4.299, 12.047], [-1.881, 6.734, 12.238], [-4.133, 7.827, 12.337], [-0.198, 8.365, 12.3], [-5.893, 5.44, 12.768], [-6.633, 8.783, 12.786], [-5.199, 2.32, 12.792], [0.172, 3.569, 12.784], [-11.26, 4.162, 12.856], [-9.099, 4.668, 13.609], [-9.743, 8.014, 13.649], [1.649, 7.421, 13.648], [-4.49, 9.526, 13.749], [-3.08, 2.613, 13.739], [-7.436, 6.822, 13.724], [-3.737, 6.001, 13.741], [-6.802, 3.565, 13.766], [-1.443, 4.81, 13.789], [-2.206, 8.326, 13.837], [-0.713, 1.597, 13.849], [-8.125, 10.229, 13.839], [-0.0, 8.701, 14.615], [-4.64, 4.057, 14.63], [-6.038, 10.828, 14.656], [-5.334, 7.478, 14.624], [-10.62, 6.097, 14.598], [0.689, 5.498, 14.456], [-2.279, 6.464, 15.365], [-2.996, 9.838, 15.403], [-8.31, 8.435, 15.332], [-7.668, 5.1, 15.343], [3.041, 7.79, 15.354], [-1.637, 3.088, 15.401], [0.91, 7.21, 16.189], [-3.766, 2.518, 16.225], [-5.111, 9.253, 16.248], [-4.42, 5.898, 16.204], [-9.781, 4.577, 16.223], [1.592, 3.923, 16.158], [-1.452, 8.392, 16.314], [-6.117, 3.723, 16.325], [-7.474, 10.397, 16.333], [-6.789, 7.041, 16.307], [-0.082, 1.7, 16.308], [-0.753, 5.061, 16.26], [-2.224, 1.122, 17.166], [-2.889, 4.482, 17.156], [-8.252, 3.178, 17.179], [-3.58, 7.842, 17.175], [-8.923, 6.525, 17.146], [2.448, 5.827, 17.165], [-0.551, 6.827, 17.892], [-5.254, 2.152, 17.908], [-6.582, 8.839, 17.9], [-5.903, 5.501, 17.896], [-11.253, 4.17, 17.894], [0.13, 3.507, 17.862], [1.57, 7.379, 18.746], [-3.119, 2.691, 18.743], [-4.454, 9.403, 18.763], [-3.778, 6.035, 18.736], [-9.132, 4.73, 18.763], [-9.796, 8.056, 18.74], [-2.096, 8.226, 18.833], [-6.78, 3.571, 18.851], [-8.112, 10.252, 18.837], [-7.443, 6.907, 18.83], [-0.752, 1.562, 18.831], [-1.423, 4.886, 18.824], [0.029, 8.768, 19.709], [-4.654, 4.099, 19.704], [-5.979, 10.82, 19.709], [-5.309, 7.448, 19.7], [-10.673, 6.131, 19.701], [0.701, 5.434, 19.704], [-2.314, 6.425, 20.42], [-2.963, 9.788, 20.423], [-8.326, 8.459, 20.419], [-7.651, 5.132, 20.434], [3.042, 7.794, 20.418], [-1.644, 3.099, 20.417], [0.918, 7.217, 21.306], [-3.774, 2.544, 21.277], [-5.099, 9.249, 21.285], [-4.448, 5.88, 21.297], [-9.772, 4.601, 21.287], [1.588, 3.895, 21.294], [-1.446, 8.357, 21.381], [-6.13, 3.707, 21.385], [-7.46, 10.412, 21.363], [-6.785, 7.071, 21.367], [-0.1, 1.713, 21.384], [-0.77, 5.029, 21.394], [-2.226, 1.14, 22.217], [-2.899, 4.486, 22.247], [-8.268, 3.172, 22.235], [-3.584, 7.815, 22.226], [-8.895, 6.548, 22.258], [2.476, 5.809, 22.228], [-0.562, 6.798, 22.975], [-5.273, 2.122, 22.933], [-6.577, 8.85, 22.963], [-5.967, 5.511, 22.954], [-11.222, 4.205, 22.969], [0.147, 3.526, 22.993]]}}, {"contact_face": "(100)", "contact_strains_percent": [1.9, 1.7], "area_angstrom2": 96.7, "formula": "Al48As52Ni70Si60", "electron_barrier_eV": 1.03, "hole_barrier_eV": 0.97, "interface_energy_J_per_m2": 1.53, "k_mesh": [6, 2, 1], "largest_force_eV_per_angstrom": 0.032, "relaxation_settled": true, "thickest_mixed_layer_angstrom": 0.0, "contact_atoms": 130, "contact_atoms_over_3.6_angstrom_from_the_semiconductors": 96, "structure_from_the_learned_potential": {"lattice_angstrom": [[4.014, 4.014, 0.0], [-12.041, 12.041, 0.0], [7.584, -3.658, 39.974]], "species": ["Ni", "Ni", "Ni", "Ni", "Ni", "Ni", "Ni", "Ni", "Ni", "Ni", "Si", "Si", "Si", "Si", "Si", "Si", "Si", "Si", "Si", "Si", "Ni", "Ni", "Ni", "Ni", "Ni", "Ni", "Ni", "Ni", "Ni", "Ni", "As", "As", "As", "As", "As", "Al", "Al", "Al", "Al", "Al", "Al", "As", "As", "As", "As", "As", "As", "Al", "Al", "Al", "Al", "Al", "Al", "As", "As", "As", "As", "As", "As", "Al", "Al", "Al", "Al", "Al", "Al", "As", "As", "As", "As", "As", "As", "Al", "Al", "Al", "Al", "Al", "Al", "As", "As", "As", "As", "As", "As", "Al", "Al", "Al", "Al", "Al", "Al", "As", "As", "As", "As", "As", "As", "Al", "Al", "Al", "Al", "Al", "Al", "As", "As", "As", "As", "As", "As", "Al", "Al", "Al", "Al", "Al", "Al", "As", "As", "As", "As", "As", "As", "Al", "Al", "Al", "Al", "Al", "Al", "As", "As", "As", "As", "As", "Ni", "Ni", "Ni", "Ni", "Ni", "Ni", "Ni", "Ni", "Ni", "Ni", "Si", "Si", "Si", "Si", "Si", "Si", "Si", "Si", "Si", "Si", "Ni", "Ni", "Ni", "Ni", "Ni", "Ni", "Ni", "Ni", "Ni", "Ni", "Si", "Si", "Si", "Si", "Si", "Si", "Si", "Si", "Si", "Si", "Ni", "Ni", "Ni", "Ni", "Ni", "Ni", "Ni", "Ni", "Ni", "Ni", "Si", "Si", "Si", "Si", "Si", "Si", "Si", "Si", "Si", "Si", "Ni", "Ni", "Ni", "Ni", "Ni", "Ni", "Ni", "Ni", "Ni", "Ni", "Si", "Si", "Si", "Si", "Si", "Si", "Si", "Si", "Si", "Si", "Ni", "Ni", "Ni", "Ni", "Ni", "Ni", "Ni", "Ni", "Ni", "Ni", "Si", "Si", "Si", "Si", "Si", "Si", "Si", "Si", "Si", "Si"], "cartesian_positions_angstrom": [[-2.562, 7.067, -15.044], [-0.14, 4.624, -15.046], [-5.019, 9.522, -15.015], [-9.686, 14.19, -14.975], [-7.374, 11.884, -14.939], [2.654, 4.938, -14.958], [0.186, 7.438, -14.934], [-2.183, 9.837, -14.907], [-6.992, 14.565, -14.886], [-4.654, 12.259, -14.88], [0.241, 2.504, -14.172], [-2.161, 4.924, -14.01], [-7.127, 9.804, -13.954], [-4.696, 7.5, -13.962], [-9.465, 12.129, -13.898], [-3.807, 10.665, -13.464], [1.018, 5.81, -13.466], [-1.545, 8.163, -13.329], [-8.602, 15.318, -13.266], [-6.232, 12.796, -13.183], [-3.074, 6.554, -12.708], [-0.904, 1.409, -12.612], [-0.357, 4.084, -12.597], [-5.48, 9.206, -12.521], [1.764, 1.815, -12.475], [-3.447, 3.85, -12.482], [-5.805, 6.292, -12.414], [-10.537, 10.866, -12.383], [-7.902, 11.322, -12.307], [-8.143, 8.811, -12.176], [-8.123, 13.483, -11.346], [-0.013, 5.967, -11.171], [-4.087, 10.646, -11.137], [-4.059, 5.504, -10.979], [0.062, 2.539, -10.932], [-6.522, 9.958, -10.376], [-9.602, 10.002, -10.316], [1.995, 5.958, -9.786], [-2.029, 6.082, -9.784], [-2.094, 10.095, -9.774], [-9.919, 13.989, -9.753], [-6.059, 12.016, -8.785], [-9.983, 11.877, -8.583], [-6.065, 8.18, -8.577], [-2.0, 4.015, -8.422], [-2.096, 8.075, -8.406], [2.119, 3.974, -8.392], [-4.105, 12.05, -7.216], [-7.959, 12.025, -7.193], [-0.021, 8.056, -7.051], [0.035, 3.986, -7.051], [-11.911, 11.972, -7.05], [-4.13, 8.097, -7.055], [-8.031, 10.027, -5.73], [-8.016, 13.981, -5.675], [-4.034, 6.058, -5.67], [-4.027, 10.102, -5.683], [0.023, 1.97, -5.668], [0.001, 6.022, -5.672], [-6.021, 6.021, -4.257], [-6.021, 10.034, -4.257], [-2.007, 2.007, -4.257], [-2.007, 6.021, -4.257], [-10.034, 10.034, -4.257], [2.007, 2.007, -4.257], [-6.021, 8.028, -2.838], [-6.021, 12.041, -2.838], [-2.007, 4.014, -2.838], [-2.007, 8.028, -2.838], [-10.034, 12.041, -2.838], [2.007, 4.014, -2.838], [-4.014, 4.014, -1.419], [-4.014, 8.028, -1.419], [0.0, 0.0, -1.419], [0.0, 4.014, -1.419], [-8.028, 8.028, -1.419], [-8.028, 12.041, -1.419], [-4.014, 6.021, 0.0], [-4.014, 10.034, 0.0], [0.0, 2.007, 0.0], [0.0, 6.021, 0.0], [-8.028, 10.034, 0.0], [-8.028, 14.048, 0.0], [-2.007, 2.007, 1.419], [-2.007, 6.021, 1.419], [-10.034, 10.034, 1.419], [2.007, 2.007, 1.419], [-6.021, 6.021, 1.419], [-6.021, 10.034, 1.419], [-2.007, 4.014, 2.838], [-2.007, 8.028, 2.838], [-10.034, 12.041, 2.838], [2.007, 4.014, 2.838], [-6.021, 8.028, 2.838], [-6.021, 12.041, 2.838], [0.0, 0.0, 4.257], [0.0, 4.014, 4.257], [-8.028, 8.028, 4.257], [-8.028, 12.041, 4.257], [-4.014, 4.014, 4.257], [-4.014, 8.028, 4.257], [-0.001, 2.006, 5.673], [-0.037, 6.041, 5.67], [-7.963, 10.022, 5.676], [-7.993, 14.024, 5.667], [-4.083, 6.033, 5.682], [-4.004, 10.038, 5.73], [-2.077, 6.14, 7.052], [-5.954, 13.917, 7.051], [-2.035, 2.028, 7.053], [-10.007, 14.012, 7.053], [-6.004, 9.97, 7.188], [-6.029, 6.116, 7.217], [-10.002, 11.927, 8.393], [-2.058, 4.107, 8.403], [2.007, 4.006, 8.424], [-2.159, 8.073, 8.576], [-5.858, 11.989, 8.585], [-6.0, 8.073, 8.784], [-7.976, 11.926, 9.748], [-4.076, 4.101, 9.774], [-0.065, 4.037, 9.78], [-11.982, 12.052, 9.796], [-3.986, 11.615, 10.318], [-3.94, 8.528, 10.37], [-8.555, 13.978, 10.941], [0.521, 6.063, 10.977], [-4.638, 6.091, 11.138], [0.056, 2.025, 11.172], [-7.479, 10.13, 11.347], [-2.811, 10.155, 12.17], [-5.322, 9.912, 12.318], [-4.861, 12.545, 12.391], [-0.271, 7.806, 12.41], [2.176, 5.441, 12.479], [-7.833, 12.282, 12.487], [-3.198, 7.484, 12.516], [-7.427, 14.947, 12.618], [1.936, 2.362, 12.601], [-0.528, 5.068, 12.702], [-6.793, 8.239, 13.191], [-9.3, 10.611, 13.278], [-2.143, 3.536, 13.326], [0.219, 0.978, 13.466], [-4.656, 5.805, 13.462], [-6.114, 11.473, 13.918], [-1.483, 6.692, 13.951], [-3.797, 9.13, 13.952], [1.101, 4.159, 14.012], [-8.526, 13.804, 14.181], [-6.249, 6.655, 14.873], [-8.554, 9.0, 14.9], [-3.817, 4.179, 14.894], [-1.41, 1.808, 14.933], [-10.958, 11.387, 14.972], [-5.876, 9.382, 14.943], [-8.178, 11.693, 14.991], [-3.506, 7.021, 15.002], [1.395, 2.139, 15.052], [-1.044, 4.559, 15.034], [-1.915, 8.549, 15.847], [-4.322, 10.92, 15.85], [-6.628, 13.288, 15.886], [2.969, 3.728, 15.911], [0.499, 6.107, 15.843], [-2.708, 5.326, 16.527], [-5.137, 7.74, 16.552], [-7.489, 10.089, 16.578], [-9.848, 12.518, 16.578], [-0.277, 2.913, 16.565], [-0.253, 7.772, 17.399], [-2.658, 10.173, 17.422], [-5.03, 12.551, 17.455], [-7.424, 14.97, 17.444], [2.17, 5.365, 17.427], [-3.023, 7.421, 17.49], [-5.395, 9.82, 17.52], [-7.767, 12.195, 17.53], [1.829, 2.583, 17.524], [-0.608, 5.013, 17.507], [-4.568, 5.849, 18.363], [-6.948, 8.25, 18.406], [-9.351, 10.649, 18.413], [0.26, 1.024, 18.386], [-2.166, 3.446, 18.37], [-1.357, 6.658, 19.047], [-3.75, 9.056, 19.076], [-6.144, 11.454, 19.11], [-8.561, 13.864, 19.074], [1.055, 4.245, 19.058], [-3.802, 4.199, 19.924], [-6.194, 6.592, 19.948], [-8.596, 9.001, 19.969], [-11.02, 11.427, 19.951], [-1.393, 1.8, 19.94], [-3.45, 6.949, 20.01], [-5.839, 9.352, 20.049], [-8.248, 11.774, 20.048], [1.37, 2.153, 20.028], [-1.046, 4.558, 20.01], [-1.881, 8.499, 20.882], [-4.271, 10.909, 20.931], [-6.69, 13.346, 20.923], [2.924, 3.72, 20.904], [0.516, 6.114, 20.885], [-2.689, 5.294, 21.57], [-5.078, 7.687, 21.594], [-7.484, 10.123, 21.608], [-9.915, 12.558, 21.589], [-0.286, 2.918, 21.583], [-0.239, 7.75, 22.458], [-2.609, 10.118, 22.469], [-5.035, 12.57, 22.464], [-7.472, 15.012, 22.454], [2.158, 5.382, 22.465], [-2.966, 7.384, 22.535], [-5.381, 9.776, 22.555], [-7.823, 12.233, 22.55], [1.806, 2.618, 22.554], [-0.594, 5.018, 22.54], [-4.514, 5.826, 23.413], [-6.946, 8.188, 23.416], [-9.388, 10.667, 23.408], [0.242, 1.058, 23.43], [-2.169, 3.478, 23.412], [-1.332, 6.674, 24.132], [-3.702, 8.978, 24.114], [-6.19, 11.432, 24.074], [-8.569, 13.908, 24.12], [1.034, 4.273, 24.115]]}, "structure_relaxed_in_r2scan": {"lattice_angstrom": [[4.014, 4.014, 0.0], [-12.041, 12.041, 0.0], [7.588, -3.647, 39.936]], "species": ["Ni", "Ni", "Ni", "Ni", "Ni", "Ni", "Ni", "Ni", "Ni", "Ni", "Si", "Si", "Si", "Si", "Si", "Si", "Si", "Si", "Si", "Si", "Ni", "Ni", "Ni", "Ni", "Ni", "Ni", "Ni", "Ni", "Ni", "Ni", "As", "As", "As", "As", "As", "Al", "Al", "Al", "Al", "Al", "Al", "As", "As", "As", "As", "As", "As", "Al", "Al", "Al", "Al", "Al", "Al", "As", "As", "As", "As", "As", "As", "Al", "Al", "Al", "Al", "Al", "Al", "As", "As", "As", "As", "As", "As", "Al", "Al", "Al", "Al", "Al", "Al", "As", "As", "As", "As", "As", "As", "Al", "Al", "Al", "Al", "Al", "Al", "As", "As", "As", "As", "As", "As", "Al", "Al", "Al", "Al", "Al", "Al", "As", "As", "As", "As", "As", "As", "Al", "Al", "Al", "Al", "Al", "Al", "As", "As", "As", "As", "As", "As", "Al", "Al", "Al", "Al", "Al", "Al", "As", "As", "As", "As", "As", "Ni", "Ni", "Ni", "Ni", "Ni", "Ni", "Ni", "Ni", "Ni", "Ni", "Si", "Si", "Si", "Si", "Si", "Si", "Si", "Si", "Si", "Si", "Ni", "Ni", "Ni", "Ni", "Ni", "Ni", "Ni", "Ni", "Ni", "Ni", "Si", "Si", "Si", "Si", "Si", "Si", "Si", "Si", "Si", "Si", "Ni", "Ni", "Ni", "Ni", "Ni", "Ni", "Ni", "Ni", "Ni", "Ni", "Si", "Si", "Si", "Si", "Si", "Si", "Si", "Si", "Si", "Si", "Ni", "Ni", "Ni", "Ni", "Ni", "Ni", "Ni", "Ni", "Ni", "Ni", "Si", "Si", "Si", "Si", "Si", "Si", "Si", "Si", "Si", "Si", "Ni", "Ni", "Ni", "Ni", "Ni", "Ni", "Ni", "Ni", "Ni", "Ni", "Si", "Si", "Si", "Si", "Si", "Si", "Si", "Si", "Si", "Si"], "cartesian_positions_angstrom": [[-2.572, 7.066, -15.02], [-0.143, 4.621, -15.026], [-5.028, 9.525, -15.006], [-9.699, 14.185, -14.973], [-7.375, 11.867, -14.927], [2.655, 4.926, -14.946], [0.177, 7.429, -14.922], [-2.193, 9.836, -14.906], [-7.002, 14.562, -14.878], [-4.665, 12.244, -14.873], [0.237, 2.512, -14.154], [-2.179, 4.915, -14.0], [-7.142, 9.784, -13.951], [-4.707, 7.518, -13.924], [-9.454, 12.114, -13.899], [-3.821, 10.658, -13.45], [1.018, 5.799, -13.442], [-1.568, 8.179, -13.298], [-8.612, 15.311, -13.244], [-6.231, 12.79, -13.16], [-3.071, 6.562, -12.7], [-0.898, 1.411, -12.612], [-0.39, 4.094, -12.586], [-5.513, 9.247, -12.512], [1.786, 1.796, -12.481], [-3.487, 3.854, -12.479], [-5.83, 6.299, -12.4], [-10.536, 10.864, -12.399], [-7.884, 11.326, -12.311], [-8.142, 8.788, -12.172], [-8.098, 13.48, -11.329], [-0.016, 5.967, -11.16], [-4.085, 10.659, -11.118], [-4.052, 5.532, -10.966], [0.079, 2.521, -10.942], [-6.522, 9.966, -10.371], [-9.584, 10.001, -10.337], [2.004, 5.958, -9.794], [-2.028, 6.087, -9.778], [-2.09, 10.101, -9.776], [-9.916, 13.982, -9.752], [-6.056, 12.018, -8.777], [-9.981, 11.863, -8.586], [-6.065, 8.184, -8.571], [-1.995, 4.011, -8.424], [-2.092, 8.081, -8.403], [2.122, 3.97, -8.398], [-4.1, 12.044, -7.208], [-7.964, 12.03, -7.186], [-0.021, 8.057, -7.051], [0.04, 3.981, -7.053], [-11.911, 11.975, -7.053], [-4.126, 8.093, -7.055], [-8.031, 10.027, -5.723], [-8.015, 13.987, -5.671], [-4.031, 6.058, -5.666], [-4.026, 10.097, -5.676], [0.023, 1.968, -5.666], [0.002, 6.019, -5.673], [-6.021, 6.021, -4.257], [-6.021, 10.034, -4.257], [-2.007, 2.007, -4.257], [-2.007, 6.021, -4.257], [-10.034, 10.034, -4.257], [2.007, 2.007, -4.257], [-6.021, 8.028, -2.838], [-6.021, 12.041, -2.838], [-2.007, 4.014, -2.838], [-2.007, 8.028, -2.838], [-10.034, 12.041, -2.838], [2.007, 4.014, -2.838], [-4.014, 4.014, -1.419], [-4.014, 8.028, -1.419], [0.0, 0.0, -1.419], [0.0, 4.014, -1.419], [-8.028, 8.028, -1.419], [-8.028, 12.041, -1.419], [-4.014, 6.021, 0.0], [-4.014, 10.034, 0.0], [0.0, 2.007, 0.0], [0.0, 6.021, 0.0], [-8.028, 10.034, 0.0], [-8.028, 14.048, 0.0], [-2.007, 2.007, 1.419], [-2.007, 6.021, 1.419], [-10.034, 10.034, 1.419], [2.007, 2.007, 1.419], [-6.021, 6.021, 1.419], [-6.021, 10.034, 1.419], [-2.007, 4.014, 2.838], [-2.007, 8.028, 2.838], [-10.034, 12.041, 2.838], [2.007, 4.014, 2.838], [-6.021, 8.028, 2.838], [-6.021, 12.041, 2.838], [0.0, 0.0, 4.257], [0.0, 4.014, 4.257], [-8.028, 8.028, 4.257], [-8.028, 12.041, 4.257], [-4.014, 4.014, 4.257], [-4.014, 8.028, 4.257], [-0.002, 2.005, 5.674], [-0.042, 6.038, 5.668], [-7.969, 10.021, 5.674], [-7.992, 14.025, 5.667], [-4.079, 6.033, 5.678], [-4.008, 10.038, 5.726], [-2.076, 6.133, 7.059], [-5.958, 13.918, 7.057], [-2.041, 2.029, 7.053], [-10.006, 14.008, 7.054], [-6.012, 9.971, 7.189], [-6.026, 6.107, 7.214], [-9.997, 11.927, 8.401], [-2.067, 4.099, 8.409], [2.001, 4.002, 8.425], [-2.168, 8.071, 8.578], [-5.848, 11.987, 8.592], [-6.004, 8.064, 8.784], [-7.968, 11.924, 9.757], [-4.085, 4.096, 9.786], [-0.073, 4.031, 9.784], [-11.988, 12.046, 9.792], [-3.989, 11.598, 10.347], [-3.953, 8.527, 10.379], [-8.533, 13.973, 10.952], [0.486, 6.053, 10.976], [-4.653, 6.09, 11.13], [0.052, 2.017, 11.169], [-7.476, 10.109, 11.342], [-2.785, 10.151, 12.184], [-5.324, 9.891, 12.329], [-4.859, 12.543, 12.415], [-0.283, 7.83, 12.409], [2.165, 5.48, 12.488], [-7.83, 12.263, 12.502], [-3.24, 7.517, 12.52], [-7.437, 14.936, 12.638], [1.928, 2.379, 12.597], [-0.545, 5.07, 12.711], [-6.787, 8.24, 13.178], [-9.298, 10.618, 13.267], [-2.16, 3.563, 13.308], [0.219, 0.98, 13.454], [-4.65, 5.82, 13.463], [-6.106, 11.463, 13.92], [-1.506, 6.705, 13.931], [-3.781, 9.146, 13.962], [1.103, 4.171, 14.009], [-8.541, 13.804, 14.179], [-6.24, 6.669, 14.884], [-8.557, 9.009, 14.903], [-3.821, 4.187, 14.913], [-1.411, 1.813, 14.936], [-10.958, 11.387, 14.974], [-5.863, 9.383, 14.95], [-8.175, 11.699, 14.999], [-3.515, 7.032, 15.013], [1.391, 2.137, 15.041], [-1.048, 4.564, 15.033], [-1.91, 8.562, 15.853], [-4.305, 10.935, 15.862], [-6.624, 13.304, 15.883], [2.976, 3.736, 15.901], [0.504, 6.116, 15.832], [-2.7, 5.336, 16.538], [-5.13, 7.752, 16.578], [-7.482, 10.097, 16.585], [-9.857, 12.528, 16.589], [-0.27, 2.916, 16.571], [-0.253, 7.775, 17.392], [-2.659, 10.175, 17.425], [-5.035, 12.558, 17.446], [-7.434, 14.972, 17.437], [2.164, 5.366, 17.419], [-3.014, 7.422, 17.49], [-5.394, 9.832, 17.513], [-7.775, 12.206, 17.511], [1.831, 2.588, 17.501], [-0.599, 5.016, 17.494], [-4.576, 5.845, 18.363], [-6.962, 8.247, 18.405], [-9.364, 10.647, 18.405], [0.25, 1.02, 18.379], [-2.169, 3.439, 18.364], [-1.351, 6.653, 19.05], [-3.761, 9.054, 19.076], [-6.158, 11.463, 19.105], [-8.571, 13.865, 19.072], [1.057, 4.238, 19.055], [-3.797, 4.205, 19.913], [-6.198, 6.6, 19.946], [-8.602, 9.014, 19.967], [-11.022, 11.435, 19.95], [-1.383, 1.8, 19.937], [-3.447, 6.946, 19.998], [-5.85, 9.362, 20.039], [-8.261, 11.776, 20.033], [1.365, 2.146, 20.016], [-1.039, 4.556, 19.992], [-1.876, 8.511, 20.866], [-4.27, 10.92, 20.904], [-6.693, 13.358, 20.907], [2.929, 3.719, 20.887], [0.528, 6.127, 20.869], [-2.68, 5.307, 21.554], [-5.067, 7.704, 21.573], [-7.483, 10.142, 21.594], [-9.91, 12.566, 21.58], [-0.274, 2.927, 21.569], [-0.245, 7.753, 22.447], [-2.614, 10.132, 22.458], [-5.037, 12.572, 22.46], [-7.476, 15.008, 22.458], [2.162, 5.381, 22.453], [-2.969, 7.393, 22.524], [-5.384, 9.788, 22.536], [-7.822, 12.24, 22.541], [1.811, 2.622, 22.55], [-0.588, 5.023, 22.518], [-4.519, 5.822, 23.383], [-6.953, 8.199, 23.382], [-9.393, 10.663, 23.383], [0.236, 1.055, 23.4], [-2.174, 3.48, 23.369], [-1.341, 6.663, 24.097], [-3.713, 8.983, 24.088], [-6.195, 11.427, 24.059], [-8.575, 13.906, 24.115], [1.026, 4.276, 24.09]]}}, {"contact_face": "(100)", "contact_strains_percent": [5.4, -1.6], "area_angstrom2": 96.7, "formula": "Al48As54Ni70Si60", "electron_barrier_eV": 0.8, "hole_barrier_eV": 1.19, "interface_energy_J_per_m2": 1.56, "k_mesh": [4, 4, 1], "largest_force_eV_per_angstrom": 0.096, "relaxation_settled": true, "thickest_mixed_layer_angstrom": 0.0, "contact_atoms": 130, "contact_atoms_over_3.6_angstrom_from_the_semiconductors": 93, "structure_from_the_learned_potential": {"lattice_angstrom": [[4.014, 8.028, 0.0], [-8.028, 8.028, 0.0], [2.612, -5.383, 40.674]], "species": ["Ni", "Ni", "Ni", "Ni", "Ni", "Ni", "Ni", "Ni", "Ni", "Ni", "Si", "Si", "Si", "Si", "Si", "Si", "Si", "Si", "Si", "Si", "Ni", "Ni", "Ni", "Ni", "Ni", "Ni", "Ni", "Ni", "Ni", "Ni", "As", "As", "As", "As", "As", "As", "Al", "Al", "Al", "Al", "Al", "Al", "As", "As", "As", "As", "As", "As", "Al", "Al", "Al", "Al", "Al", "Al", "As", "As", "As", "As", "As", "As", "Al", "Al", "Al", "Al", "Al", "Al", "As", "As", "As", "As", "As", "As", "Al", "Al", "Al", "Al", "Al", "Al", "As", "As", "As", "As", "As", "As", "Al", "Al", "Al", "Al", "Al", "Al", "As", "As", "As", "As", "As", "As", "Al", "Al", "Al", "Al", "Al", "Al", "As", "As", "As", "As", "As", "As", "Al", "Al", "Al", "Al", "Al", "Al", "As", "As", "As", "As", "As", "As", "Al", "Al", "Al", "Al", "Al", "Al", "As", "As", "As", "As", "As", "As", "Ni", "Ni", "Ni", "Ni", "Ni", "Ni", "Ni", "Ni", "Ni", "Ni", "Si", "Si", "Si", "Si", "Si", "Si", "Si", "Si", "Si", "Si", "Ni", "Ni", "Ni", "Ni", "Ni", "Ni", "Ni", "Ni", "Ni", "Ni", "Si", "Si", "Si", "Si", "Si", "Si", "Si", "Si", "Si", "Si", "Ni", "Ni", "Ni", "Ni", "Ni", "Ni", "Ni", "Ni", "Ni", "Ni", "Si", "Si", "Si", "Si", "Si", "Si", "Si", "Si", "Si", "Si", "Ni", "Ni", "Ni", "Ni", "Ni", "Ni", "Ni", "Ni", "Ni", "Ni", "Si", "Si", "Si", "Si", "Si", "Si", "Si", "Si", "Si", "Si", "Ni", "Ni", "Ni", "Ni", "Ni", "Ni", "Ni", "Ni", "Ni", "Ni", "Si", "Si", "Si", "Si", "Si", "Si", "Si", "Si", "Si", "Si"], "cartesian_positions_angstrom": [[-2.638, 5.201, -15.358], [-1.818, 1.947, -15.334], [-3.454, 8.408, -15.328], [-4.233, 11.683, -15.3], [3.015, 6.794, -15.242], [-1.642, 10.645, -15.261], [-7.231, 9.029, -15.226], [-0.05, 4.293, -15.231], [-0.83, 7.476, -15.205], [-2.473, 13.927, -15.19], [-4.347, 6.435, -14.381], [0.528, 11.277, -14.408], [2.036, 4.854, -14.302], [1.365, 8.069, -14.262], [-5.066, 9.755, -14.282], [-0.291, 2.407, -13.751], [-2.646, 12.07, -13.641], [-2.031, 8.869, -13.627], [-1.161, 5.73, -13.609], [-3.555, 15.353, -13.473], [-3.281, 5.003, -12.968], [1.574, 9.948, -12.886], [-4.104, 8.154, -12.87], [-0.968, 10.763, -12.856], [-4.771, 11.649, -12.804], [0.442, 4.294, -12.751], [2.281, 6.548, -12.722], [-0.237, 7.812, -12.737], [-6.603, 9.304, -12.704], [-5.84, 6.002, -12.681], [-3.97, 13.532, -11.554], [-4.114, 9.93, -11.394], [-0.107, 2.46, -11.319], [0.138, 6.059, -11.279], [-3.918, 6.42, -11.273], [-0.024, 9.556, -11.17], [-1.989, 14.03, -10.013], [-6.066, 9.98, -9.969], [-2.101, 10.037, -9.961], [2.182, 6.067, -9.939], [-1.924, 6.052, -9.903], [1.98, 10.034, -9.884], [-2.005, 12.045, -8.567], [-6.007, 12.034, -8.574], [-6.093, 7.987, -8.547], [-2.035, 4.034, -8.515], [2.081, 8.031, -8.484], [-2.013, 8.049, -8.492], [-4.05, 8.012, -7.119], [0.018, 4.029, -7.124], [-4.017, 12.027, -7.121], [0.012, 8.036, -7.101], [-0.024, 12.049, -7.09], [-8.004, 8.022, -7.03], [0.006, 2.032, -5.68], [0.002, 6.024, -5.694], [0.005, 10.039, -5.685], [-4.025, 6.023, -5.683], [-4.019, 10.023, -5.7], [-4.013, 14.019, -5.673], [-2.007, 14.048, -4.257], [-6.021, 10.034, -4.257], [2.007, 6.021, -4.257], [-2.007, 2.007, -4.257], [-2.007, 6.021, -4.257], [-2.007, 10.034, -4.257], [-6.021, 8.028, -2.838], [2.007, 4.014, -2.838], [2.007, 8.028, -2.838], [-2.007, 4.014, -2.838], [-2.007, 8.028, -2.838], [-2.007, 12.041, -2.838], [-4.014, 4.014, -1.419], [-4.014, 8.028, -1.419], [-4.014, 12.041, -1.419], [0.0, 0.0, -1.419], [0.0, 4.014, -1.419], [0.0, 8.028, -1.419], [-4.014, 6.021, 0.0], [-4.014, 10.034, 0.0], [-4.014, 14.048, 0.0], [0.0, 2.007, 0.0], [0.0, 6.021, 0.0], [0.0, 10.034, 0.0], [2.007, 10.034, 1.419], [-2.007, 6.021, 1.419], [-2.007, 10.034, 1.419], [-6.021, 6.021, 1.419], [-6.021, 10.034, 1.419], [2.007, 6.021, 1.419], [-2.007, 4.014, 2.838], [-2.007, 8.028, 2.838], [-2.007, 12.041, 2.838], [-6.021, 8.028, 2.838], [2.007, 4.014, 2.838], [2.007, 8.028, 2.838], [0.0, 0.0, 4.257], [0.0, 4.014, 4.257], [0.0, 8.028, 4.257], [-4.014, 4.014, 4.257], [-4.014, 8.028, 4.257], [-4.014, 12.041, 4.257], [-0.007, 2.001, 5.673], [-0.001, 6.032, 5.683], [-0.017, 10.036, 5.682], [-3.984, 6.026, 5.696], [-4.033, 10.027, 5.696], [-4.001, 14.041, 5.681], [-1.987, 14.021, 7.081], [-2.013, 2.009, 7.077], [2.011, 6.045, 7.08], [-2.023, 10.032, 7.1], [-6.051, 10.023, 7.108], [-1.98, 6.031, 7.137], [1.942, 4.038, 8.484], [-6.053, 7.972, 8.524], [-2.011, 3.986, 8.515], [-1.986, 12.032, 8.549], [2.028, 8.051, 8.536], [-1.935, 8.062, 8.578], [-4.05, 12.136, 9.839], [-4.013, 8.015, 9.874], [-0.04, 4.087, 9.964], [0.022, 11.897, 9.972], [-0.003, 0.024, 9.993], [0.079, 8.089, 10.031], [-4.257, 10.107, 11.114], [-3.908, 5.96, 11.195], [-4.688, 14.035, 11.294], [0.418, 2.046, 11.392], [-0.187, 6.055, 11.403], [0.647, 10.023, 11.476], [-3.909, 12.361, 12.696], [-1.459, 2.826, 12.74], [-2.188, 5.977, 12.748], [-3.901, 4.027, 12.749], [3.501, 7.815, 12.751], [1.639, 5.508, 12.813], [-5.708, 10.152, 12.884], [-3.139, 9.575, 12.955], [-4.77, 7.076, 12.98], [-0.683, 9.814, 13.381], [-2.053, 11.528, 13.516], [-2.882, 14.386, 13.504], [-0.492, 4.772, 13.634], [-1.693, 7.918, 13.726], [0.198, 1.64, 13.808], [1.893, 7.261, 14.295], [-5.418, 12.033, 14.317], [-3.73, 5.628, 14.399], [-4.608, 8.846, 14.448], [1.115, 10.508, 14.452], [-3.219, 12.681, 15.221], [-3.99, 15.795, 15.225], [-1.598, 6.186, 15.259], [-0.829, 3.061, 15.281], [0.192, 8.443, 15.29], [-2.426, 9.511, 15.308], [0.968, 5.326, 15.304], [-0.65, 11.743, 15.333], [-6.269, 10.14, 15.365], [-5.438, 6.881, 15.358], [-4.927, 13.911, 16.187], [2.313, 9.056, 16.196], [-2.526, 4.301, 16.274], [-3.277, 7.522, 16.236], [-4.124, 10.762, 16.231], [0.694, 3.52, 16.911], [-0.098, 6.713, 16.892], [-0.886, 9.918, 16.906], [-1.721, 13.13, 16.894], [-6.523, 8.297, 16.888], [-3.848, 12.536, 17.79], [3.384, 7.69, 17.777], [-1.432, 2.857, 17.789], [-2.232, 6.106, 17.795], [-3.029, 9.323, 17.793], [1.589, 5.445, 17.848], [0.788, 8.645, 17.854], [-0.031, 11.862, 17.879], [-4.83, 7.043, 17.865], [-5.648, 10.255, 17.858], [-2.951, 14.467, 18.76], [0.256, 1.604, 18.754], [-0.551, 4.823, 18.755], [-1.347, 8.044, 18.755], [-2.158, 11.264, 18.761], [-5.368, 12.057, 19.421], [1.862, 7.232, 19.421], [1.057, 10.444, 19.424], [-3.756, 5.638, 19.43], [-4.558, 8.848, 19.416], [-3.232, 12.667, 20.323], [-4.034, 15.867, 20.318], [-0.821, 3.026, 20.317], [-1.625, 6.244, 20.319], [-2.426, 9.455, 20.316], [0.973, 5.294, 20.386], [0.175, 8.502, 20.384], [-0.627, 11.722, 20.393], [-5.443, 6.907, 20.39], [-6.247, 10.11, 20.383], [-4.923, 13.926, 21.295], [2.303, 9.111, 21.28], [-2.506, 4.303, 21.288], [-3.315, 7.514, 21.289], [-4.116, 10.718, 21.282], [0.702, 3.489, 21.95], [-0.108, 6.704, 21.954], [-0.904, 9.92, 21.947], [-1.705, 13.135, 21.953], [-6.528, 8.312, 21.95], [-3.828, 12.504, 22.846], [3.377, 7.706, 22.837], [-1.43, 2.879, 22.84], [-2.242, 6.108, 22.856], [-3.039, 9.307, 22.855], [1.574, 5.428, 22.912], [0.777, 8.648, 22.908], [-0.018, 11.869, 22.916], [-4.837, 7.05, 22.925], [-5.632, 10.245, 22.92], [-2.958, 14.46, 23.801], [0.269, 1.623, 23.814], [-0.57, 4.831, 23.815], [-1.345, 8.061, 23.816], [-2.134, 11.221, 23.818], [-5.36, 12.03, 24.473], [1.817, 7.241, 24.466], [1.052, 10.442, 24.457], [-3.771, 5.626, 24.49], [-4.549, 8.864, 24.507]]}, "structure_relaxed_in_r2scan": {"lattice_angstrom": [[4.014, 8.028, 0.0], [-8.028, 8.028, 0.0], [2.631, -5.383, 40.672]], "species": ["Ni", "Ni", "Ni", "Ni", "Ni", "Ni", "Ni", "Ni", "Ni", "Ni", "Si", "Si", "Si", "Si", "Si", "Si", "Si", "Si", "Si", "Si", "Ni", "Ni", "Ni", "Ni", "Ni", "Ni", "Ni", "Ni", "Ni", "Ni", "As", "As", "As", "As", "As", "As", "Al", "Al", "Al", "Al", "Al", "Al", "As", "As", "As", "As", "As", "As", "Al", "Al", "Al", "Al", "Al", "Al", "As", "As", "As", "As", "As", "As", "Al", "Al", "Al", "Al", "Al", "Al", "As", "As", "As", "As", "As", "As", "Al", "Al", "Al", "Al", "Al", "Al", "As", "As", "As", "As", "As", "As", "Al", "Al", "Al", "Al", "Al", "Al", "As", "As", "As", "As", "As", "As", "Al", "Al", "Al", "Al", "Al", "Al", "As", "As", "As", "As", "As", "As", "Al", "Al", "Al", "Al", "Al", "Al", "As", "As", "As", "As", "As", "As", "Al", "Al", "Al", "Al", "Al", "Al", "As", "As", "As", "As", "As", "As", "Ni", "Ni", "Ni", "Ni", "Ni", "Ni", "Ni", "Ni", "Ni", "Ni", "Si", "Si", "Si", "Si", "Si", "Si", "Si", "Si", "Si", "Si", "Ni", "Ni", "Ni", "Ni", "Ni", "Ni", "Ni", "Ni", "Ni", "Ni", "Si", "Si", "Si", "Si", "Si", "Si", "Si", "Si", "Si", "Si", "Ni", "Ni", "Ni", "Ni", "Ni", "Ni", "Ni", "Ni", "Ni", "Ni", "Si", "Si", "Si", "Si", "Si", "Si", "Si", "Si", "Si", "Si", "Ni", "Ni", "Ni", "Ni", "Ni", "Ni", "Ni", "Ni", "Ni", "Ni", "Si", "Si", "Si", "Si", "Si", "Si", "Si", "Si", "Si", "Si", "Ni", "Ni", "Ni", "Ni", "Ni", "Ni", "Ni", "Ni", "Ni", "Ni", "Si", "Si", "Si", "Si", "Si", "Si", "Si", "Si", "Si", "Si"], "cartesian_positions_angstrom": [[-2.649, 5.196, -15.346], [-1.816, 1.913, -15.32], [-3.464, 8.415, -15.308], [-4.234, 11.686, -15.289], [3.015, 6.813, -15.222], [-1.646, 10.653, -15.242], [-7.25, 9.011, -15.224], [-0.072, 4.302, -15.231], [-0.839, 7.463, -15.188], [-2.478, 13.931, -15.172], [-4.342, 6.445, -14.33], [0.539, 11.237, -14.406], [2.017, 4.851, -14.279], [1.361, 8.059, -14.218], [-5.095, 9.764, -14.279], [-0.269, 2.419, -13.768], [-2.657, 12.074, -13.63], [-2.028, 8.868, -13.615], [-1.186, 5.702, -13.571], [-3.539, 15.358, -13.437], [-3.299, 4.947, -12.975], [1.608, 9.957, -12.865], [-4.091, 8.205, -12.851], [-0.985, 10.79, -12.845], [-4.757, 11.675, -12.793], [0.425, 4.282, -12.742], [2.304, 6.525, -12.721], [-0.258, 7.792, -12.728], [-6.606, 9.306, -12.692], [-5.852, 5.977, -12.672], [-3.975, 13.56, -11.508], [-4.129, 9.969, -11.368], [-0.156, 2.401, -11.331], [0.119, 6.046, -11.269], [-3.899, 6.402, -11.305], [-0.022, 9.554, -11.189], [-1.961, 14.033, -10.01], [-6.11, 9.977, -9.97], [-2.099, 10.055, -9.956], [2.168, 6.078, -9.926], [-1.939, 6.046, -9.881], [1.957, 10.013, -9.857], [-1.998, 12.056, -8.546], [-6.01, 12.036, -8.57], [-6.082, 7.983, -8.54], [-2.038, 4.018, -8.497], [2.087, 8.027, -8.45], [-2.009, 8.057, -8.484], [-4.049, 8.012, -7.12], [0.015, 4.021, -7.123], [-4.015, 12.035, -7.123], [0.016, 8.039, -7.098], [-0.024, 12.046, -7.082], [-7.993, 8.018, -7.026], [0.007, 2.03, -5.667], [-0.001, 6.025, -5.685], [0.004, 10.036, -5.669], [-4.021, 6.023, -5.671], [-4.017, 10.026, -5.692], [-4.013, 14.019, -5.658], [-2.007, 14.048, -4.257], [-6.021, 10.034, -4.257], [2.007, 6.021, -4.257], [-2.007, 2.007, -4.257], [-2.007, 6.021, -4.257], [-2.007, 10.034, -4.257], [-6.021, 8.028, -2.838], [2.007, 4.014, -2.838], [2.007, 8.028, -2.838], [-2.007, 4.014, -2.838], [-2.007, 8.028, -2.838], [-2.007, 12.041, -2.838], [-4.014, 4.014, -1.419], [-4.014, 8.028, -1.419], [-4.014, 12.041, -1.419], [0.0, 0.0, -1.419], [0.0, 4.014, -1.419], [0.0, 8.028, -1.419], [-4.014, 6.021, 0.0], [-4.014, 10.034, 0.0], [-4.014, 14.048, 0.0], [0.0, 2.007, 0.0], [0.0, 6.021, 0.0], [0.0, 10.034, 0.0], [2.007, 10.034, 1.419], [-2.007, 6.021, 1.419], [-2.007, 10.034, 1.419], [-6.021, 6.021, 1.419], [-6.021, 10.034, 1.419], [2.007, 6.021, 1.419], [-2.007, 4.014, 2.838], [-2.007, 8.028, 2.838], [-2.007, 12.041, 2.838], [-6.021, 8.028, 2.838], [2.007, 4.014, 2.838], [2.007, 8.028, 2.838], [0.0, 0.0, 4.257], [0.0, 4.014, 4.257], [0.0, 8.028, 4.257], [-4.014, 4.014, 4.257], [-4.014, 8.028, 4.257], [-4.014, 12.041, 4.257], [-0.003, 2.003, 5.666], [0.009, 6.031, 5.667], [-0.015, 10.041, 5.666], [-3.99, 6.027, 5.695], [-4.028, 10.029, 5.689], [-4.0, 14.043, 5.668], [-1.994, 14.038, 7.095], [-2.014, 2.023, 7.077], [2.016, 6.063, 7.079], [-2.015, 10.048, 7.099], [-6.048, 10.036, 7.114], [-1.969, 6.042, 7.132], [1.958, 4.062, 8.471], [-6.051, 7.995, 8.525], [-2.008, 4.003, 8.506], [-1.983, 12.043, 8.54], [2.035, 8.068, 8.522], [-1.915, 8.08, 8.553], [-4.042, 12.14, 9.847], [-3.986, 8.012, 9.85], [-0.027, 4.106, 9.954], [0.032, 11.92, 9.976], [-0.001, 0.044, 10.006], [0.091, 8.102, 10.037], [-4.202, 10.1, 11.11], [-3.98, 5.986, 11.194], [-4.683, 14.043, 11.292], [0.44, 2.078, 11.379], [-0.201, 6.062, 11.391], [0.678, 10.042, 11.467], [-3.9, 12.394, 12.706], [-1.435, 2.818, 12.728], [-2.206, 6.008, 12.743], [-3.901, 4.023, 12.755], [3.511, 7.796, 12.772], [1.623, 5.539, 12.82], [-5.668, 10.15, 12.873], [-3.135, 9.54, 12.97], [-4.774, 7.041, 13.016], [-0.678, 9.807, 13.363], [-2.052, 11.519, 13.487], [-2.868, 14.391, 13.486], [-0.511, 4.774, 13.594], [-1.693, 7.914, 13.739], [0.235, 1.627, 13.777], [1.882, 7.272, 14.288], [-5.425, 12.034, 14.29], [-3.71, 5.613, 14.403], [-4.616, 8.828, 14.449], [1.121, 10.519, 14.418], [-3.208, 12.675, 15.224], [-3.99, 15.798, 15.233], [-1.58, 6.174, 15.256], [-0.806, 3.048, 15.268], [0.18, 8.45, 15.298], [-2.443, 9.508, 15.322], [0.962, 5.313, 15.295], [-0.648, 11.732, 15.326], [-6.264, 10.137, 15.361], [-5.434, 6.847, 15.374], [-4.92, 13.9, 16.164], [2.323, 9.065, 16.182], [-2.505, 4.282, 16.258], [-3.257, 7.513, 16.231], [-4.116, 10.774, 16.216], [0.703, 3.516, 16.91], [-0.093, 6.707, 16.897], [-0.889, 9.917, 16.908], [-1.708, 13.113, 16.907], [-6.508, 8.29, 16.891], [-3.855, 12.542, 17.788], [3.384, 7.683, 17.768], [-1.432, 2.85, 17.799], [-2.23, 6.093, 17.791], [-3.035, 9.329, 17.794], [1.603, 5.449, 17.834], [0.798, 8.644, 17.839], [-0.01, 11.844, 17.872], [-4.81, 7.039, 17.857], [-5.632, 10.251, 17.839], [-2.951, 14.464, 18.756], [0.256, 1.594, 18.748], [-0.548, 4.813, 18.748], [-1.35, 8.035, 18.747], [-2.162, 11.269, 18.76], [-5.365, 12.057, 19.429], [1.861, 7.23, 19.424], [1.062, 10.438, 19.44], [-3.752, 5.633, 19.436], [-4.559, 8.848, 19.424], [-3.218, 12.664, 20.342], [-4.016, 15.861, 20.335], [-0.804, 3.022, 20.331], [-1.606, 6.234, 20.332], [-2.41, 9.45, 20.313], [0.972, 5.288, 20.382], [0.17, 8.505, 20.374], [-0.629, 11.724, 20.389], [-5.444, 6.907, 20.385], [-6.25, 10.113, 20.376], [-4.912, 13.926, 21.293], [2.319, 9.107, 21.276], [-2.49, 4.305, 21.288], [-3.299, 7.511, 21.28], [-4.101, 10.713, 21.282], [0.722, 3.49, 21.968], [-0.084, 6.707, 21.961], [-0.884, 9.914, 21.953], [-1.69, 13.135, 21.966], [-6.513, 8.311, 21.961], [-3.831, 12.502, 22.872], [3.373, 7.707, 22.859], [-1.431, 2.883, 22.858], [-2.239, 6.122, 22.875], [-3.035, 9.294, 22.864], [1.593, 5.432, 22.921], [0.801, 8.644, 22.923], [-0.002, 11.867, 22.917], [-4.824, 7.052, 22.934], [-5.614, 10.236, 22.933], [-2.957, 14.456, 23.801], [0.27, 1.623, 23.822], [-0.564, 4.833, 23.824], [-1.335, 8.066, 23.825], [-2.122, 11.208, 23.802], [-5.369, 12.014, 24.489], [1.824, 7.244, 24.49], [1.064, 10.442, 24.473], [-3.768, 5.626, 24.507], [-4.531, 8.863, 24.526]]}}, {"contact_face": "(011)", "contact_strains_percent": [3.7, -6.4], "area_angstrom2": 96.7, "formula": "Al56As52Ni60Si48", "electron_barrier_eV": 0.91, "hole_barrier_eV": 1.08, "interface_energy_J_per_m2": 1.4, "rough_electron_barriers_at_the_semiconductors_upper_and_lower_faces_from_the_field_in_its_middle_eV": [0.86, 0.97], "k_mesh": [4, 2, 1], "largest_force_eV_per_angstrom": 0.079, "relaxation_settled": true, "thickest_mixed_layer_angstrom": 0.0, "contact_atoms": 108, "contact_atoms_over_3.6_angstrom_from_the_semiconductors": 64, "structure_from_the_learned_potential": {"lattice_angstrom": [[8.028, 0.0, 0.0], [0.0, 12.041, 0.0], [2.315, -1.817, 38.047]], "species": ["Ni", "Ni", "Ni", "Ni", "Ni", "Ni", "Ni", "Ni", "Ni", "Ni", "Ni", "Ni", "Si", "Si", "Si", "Si", "Si", "Ni", "Ni", "Si", "Si", "Si", "Ni", "Si", "Ni", "Si", "Ni", "Ni", "Si", "Si", "Ni", "Ni", "Ni", "Ni", "Ni", "Ni", "Al", "Al", "Al", "Al", "Al", "Al", "As", "As", "As", "As", "As", "As", "Al", "Al", "Al", "Al", "Al", "Al", "As", "As", "As", "As", "As", "As", "Al", "Al", "Al", "Al", "Al", "Al", "As", "As", "As", "As", "As", "As", "Al", "Al", "Al", "Al", "Al", "Al", "As", "As", "As", "As", "As", "As", "Al", "Al", "Al", "Al", "Al", "Al", "As", "As", "As", "As", "As", "As", "Al", "Al", "Al", "Al", "Al", "Al", "As", "As", "As", "As", "As", "As", "Al", "Al", "Al", "Al", "Al", "Al", "As", "As", "As", "As", "As", "As", "Al", "Al", "Al", "Al", "Al", "Al", "As", "As", "As", "As", "As", "As", "Al", "Al", "Al", "Al", "As", "Al", "As", "Al", "As", "Al", "Al", "As", "Ni", "Ni", "Ni", "Ni", "Ni", "Ni", "Ni", "Ni", "Ni", "Ni", "Ni", "Ni", "Si", "Si", "Si", "Si", "Si", "Si", "Si", "Si", "Si", "Si", "Si", "Si", "Ni", "Ni", "Ni", "Ni", "Ni", "Ni", "Ni", "Ni", "Ni", "Ni", "Ni", "Ni", "Si", "Si", "Si", "Si", "Si", "Si", "Si", "Si", "Si", "Si", "Si", "Si", "Ni", "Ni", "Ni", "Ni", "Ni", "Ni", "Ni", "Ni", "Ni", "Ni", "Ni", "Ni", "Si", "Si", "Si", "Si", "Si", "Si", "Si", "Si", "Si", "Si", "Si", "Si"], "cartesian_positions_angstrom": [[0.816, 7.07, -17.233], [2.007, 11.229, -17.114], [4.746, 7.193, -17.088], [3.517, 3.145, -17.152], [7.442, 3.19, -16.989], [6.131, 11.191, -16.992], [4.456, 0.87, -17.03], [1.665, 4.73, -16.955], [6.997, 8.786, -16.868], [2.886, 8.922, -16.855], [5.592, 4.846, -16.857], [0.378, 0.9, -16.732], [7.668, 5.39, -16.11], [4.985, 9.252, -15.997], [0.051, 10.684, -15.907], [2.568, 1.301, -15.913], [5.387, 2.641, -15.94], [3.946, 11.245, -15.451], [0.788, 8.397, -15.148], [1.767, 6.343, -15.152], [2.964, 3.808, -15.063], [7.957, 2.21, -14.869], [3.549, 7.71, -14.868], [5.241, 6.116, -14.869], [1.624, 11.82, -14.562], [6.028, 11.587, -14.532], [0.898, 4.284, -14.577], [6.405, 4.099, -14.545], [2.486, 9.734, -14.525], [6.592, 8.308, -14.396], [7.544, 6.315, -13.993], [5.991, 1.706, -13.848], [1.956, 2.111, -13.856], [4.811, 9.687, -13.729], [7.775, 10.201, -13.724], [3.361, 5.569, -13.692], [3.624, 12.0, -13.134], [4.62, 3.745, -13.011], [8.05, 0.359, -12.903], [0.79, 8.159, -12.69], [7.76, 4.02, -12.616], [3.428, 7.946, -12.514], [4.059, 1.87, -11.527], [4.114, 10.115, -11.413], [7.952, 6.141, -11.396], [8.03, 10.206, -11.359], [3.96, 5.813, -11.374], [0.006, 2.074, -11.186], [2.051, 10.048, -10.045], [1.961, 5.977, -9.969], [5.968, 6.052, -9.968], [6.058, 10.06, -9.933], [2.09, 2.006, -9.913], [5.969, 1.951, -9.881], [2.003, 8.033, -8.596], [2.068, 12.018, -8.537], [5.985, 4.021, -8.548], [5.985, 8.04, -8.535], [2.002, 4.005, -8.508], [6.029, 12.02, -8.463], [8.028, 8.022, -7.136], [3.98, 8.039, -7.114], [8.002, 3.994, -7.106], [0.047, -0.004, -7.1], [4.005, 4.037, -7.084], [4.022, 12.039, -7.058], [4.014, 2.022, -5.676], [4.01, 6.039, -5.68], [4.009, 10.026, -5.671], [8.029, 1.998, -5.682], [8.027, 6.014, -5.703], [8.033, 10.022, -5.696], [6.021, 10.034, -4.257], [6.021, 2.007, -4.257], [6.021, 6.021, -4.257], [2.007, 10.034, -4.257], [2.007, 2.007, -4.257], [2.007, 6.021, -4.257], [6.021, 0.0, -2.838], [6.021, 4.014, -2.838], [6.021, 8.028, -2.838], [2.007, 12.041, -2.838], [2.007, 4.014, -2.838], [2.007, 8.028, -2.838], [0.0, 8.028, -1.419], [0.0, 0.0, -1.419], [0.0, 4.014, -1.419], [4.014, 8.028, -1.419], [4.014, 0.0, -1.419], [4.014, 4.014, -1.419], [0.0, 10.034, 0.0], [0.0, 2.007, 0.0], [0.0, 6.021, 0.0], [4.014, 10.034, 0.0], [4.014, 2.007, 0.0], [4.014, 6.021, 0.0], [2.007, 6.021, 1.419], [2.007, 10.034, 1.419], [2.007, 2.007, 1.419], [6.021, 6.021, 1.419], [6.021, 10.034, 1.419], [6.021, 2.007, 1.419], [2.007, 8.028, 2.838], [2.007, 0.0, 2.838], [2.007, 4.014, 2.838], [6.021, 8.028, 2.838], [6.021, 0.0, 2.838], [6.021, 4.014, 2.838], [4.014, 4.014, 4.257], [4.014, 8.028, 4.257], [4.014, 0.0, 4.257], [8.028, 4.014, 4.257], [8.028, 8.028, 4.257], [8.028, 0.0, 4.257], [3.998, 6.01, 5.661], [3.989, 10.022, 5.719], [4.03, 2.031, 5.736], [8.022, 6.014, 5.654], [8.035, 10.004, 5.681], [8.058, 2.044, 5.695], [6.013, 6.026, 7.051], [6.032, 9.874, 7.08], [1.99, 6.03, 7.073], [6.074, 2.1, 7.133], [2.012, 2.102, 7.165], [1.971, 9.971, 7.159], [6.152, 11.985, 8.302], [1.785, 0.034, 8.484], [6.189, 4.126, 8.561], [1.907, 7.944, 8.572], [5.906, 7.913, 8.562], [2.117, 4.134, 8.665], [3.999, 0.003, 9.383], [4.219, 4.353, 9.996], [7.886, 7.545, 10.004], [3.909, 7.57, 10.079], [0.745, 2.578, 10.565], [6.555, 0.125, 10.644], [3.632, 9.992, 10.793], [6.956, 4.458, 10.958], [4.598, 1.879, 10.982], [1.868, 5.539, 10.974], [1.569, 0.212, 11.006], [7.545, 9.736, 11.187], [4.014, 5.957, 11.851], [6.802, 2.075, 12.05], [8.021, 6.28, 12.038], [2.621, 2.204, 12.162], [1.637, 10.171, 12.197], [5.556, 10.363, 12.206], [3.66, 11.958, 12.322], [2.498, 7.832, 12.341], [5.034, 3.798, 12.37], [6.367, 8.002, 12.485], [0.825, 3.869, 12.5], [7.784, 11.803, 12.561], [5.997, 5.816, 13.122], [0.486, 8.288, 13.182], [2.978, 4.307, 13.192], [3.569, 9.723, 13.294], [5.722, 0.344, 13.29], [0.681, 1.712, 13.321], [3.556, 6.797, 14.038], [6.185, 2.819, 14.142], [3.145, 1.288, 14.159], [0.419, 5.394, 14.152], [5.845, 9.338, 14.238], [0.874, 10.759, 14.263], [4.159, 3.27, 14.995], [2.951, 11.203, 15.026], [5.594, 7.187, 15.033], [0.231, 3.221, 15.035], [6.876, 11.297, 15.047], [1.549, 7.272, 15.045], [6.494, 4.896, 15.31], [7.805, 8.944, 15.325], [2.402, 4.964, 15.33], [5.096, 0.959, 15.377], [3.872, 8.877, 15.404], [1.175, 0.859, 15.395], [7.187, 1.398, 16.172], [1.849, 9.356, 16.19], [4.482, 5.386, 16.137], [2.204, 2.83, 16.171], [4.905, 10.854, 16.204], [7.558, 6.825, 16.178], [7.285, 10.395, 17.127], [1.896, 6.4, 17.146], [4.583, 2.397, 17.12], [2.302, 11.856, 17.148], [4.964, 7.842, 17.18], [7.619, 3.873, 17.136], [0.307, 0.35, 17.94], [2.938, 8.343, 17.99], [5.61, 4.351, 17.933], [1.673, 4.262, 17.966], [4.36, 0.25, 17.972], [7.041, 8.27, 17.996], [1.203, 10.053, 18.295], [3.853, 6.026, 18.28], [6.546, 2.058, 18.299], [2.614, 1.937, 18.286], [5.309, 9.984, 18.312], [7.937, 5.957, 18.287], [0.612, 2.391, 19.138], [3.282, 10.435, 19.155], [5.924, 6.385, 19.177], [3.654, 3.875, 19.065], [6.365, 11.964, 19.032], [0.938, 7.944, 19.172], [0.77, 11.5, 20.088], [3.274, 7.444, 20.107], [5.951, 3.527, 20.125], [3.714, 0.827, 20.114], [6.355, 8.92, 20.116], [0.998, 4.908, 20.069]]}, "structure_relaxed_in_r2scan": {"lattice_angstrom": [[8.028, 0.0, 0.0], [0.0, 12.041, 0.0], [2.315, -1.813, 38.044]], "species": ["Ni", "Ni", "Ni", "Ni", "Ni", "Ni", "Ni", "Ni", "Ni", "Ni", "Ni", "Ni", "Si", "Si", "Si", "Si", "Si", "Ni", "Ni", "Si", "Si", "Si", "Ni", "Si", "Ni", "Si", "Ni", "Ni", "Si", "Si", "Ni", "Ni", "Ni", "Ni", "Ni", "Ni", "Al", "Al", "Al", "Al", "Al", "Al", "As", "As", "As", "As", "As", "As", "Al", "Al", "Al", "Al", "Al", "Al", "As", "As", "As", "As", "As", "As", "Al", "Al", "Al", "Al", "Al", "Al", "As", "As", "As", "As", "As", "As", "Al", "Al", "Al", "Al", "Al", "Al", "As", "As", "As", "As", "As", "As", "Al", "Al", "Al", "Al", "Al", "Al", "As", "As", "As", "As", "As", "As", "Al", "Al", "Al", "Al", "Al", "Al", "As", "As", "As", "As", "As", "As", "Al", "Al", "Al", "Al", "Al", "Al", "As", "As", "As", "As", "As", "As", "Al", "Al", "Al", "Al", "Al", "Al", "As", "As", "As", "As", "As", "As", "Al", "Al", "Al", "Al", "As", "Al", "As", "Al", "As", "Al", "Al", "As", "Ni", "Ni", "Ni", "Ni", "Ni", "Ni", "Ni", "Ni", "Ni", "Ni", "Ni", "Ni", "Si", "Si", "Si", "Si", "Si", "Si", "Si", "Si", "Si", "Si", "Si", "Si", "Ni", "Ni", "Ni", "Ni", "Ni", "Ni", "Ni", "Ni", "Ni", "Ni", "Ni", "Ni", "Si", "Si", "Si", "Si", "Si", "Si", "Si", "Si", "Si", "Si", "Si", "Si", "Ni", "Ni", "Ni", "Ni", "Ni", "Ni", "Ni", "Ni", "Ni", "Ni", "Ni", "Ni", "Si", "Si", "Si", "Si", "Si", "Si", "Si", "Si", "Si", "Si", "Si", "Si"], "cartesian_positions_angstrom": [[0.822, 7.067, -17.235], [2.033, 11.259, -17.109], [4.777, 7.204, -17.11], [3.506, 3.163, -17.146], [7.445, 3.184, -16.964], [6.129, 11.209, -17.015], [4.404, 0.881, -17.068], [1.685, 4.751, -16.925], [6.99, 8.777, -16.837], [2.886, 8.918, -16.87], [5.615, 4.85, -16.862], [0.344, 0.892, -16.761], [7.678, 5.395, -16.102], [4.971, 9.258, -15.998], [0.054, 10.681, -15.921], [2.543, 1.289, -15.914], [5.372, 2.64, -15.938], [3.981, 11.28, -15.446], [0.807, 8.397, -15.141], [1.772, 6.334, -15.124], [2.952, 3.801, -15.028], [7.955, 2.191, -14.861], [3.583, 7.715, -14.876], [5.248, 6.103, -14.868], [1.625, 11.769, -14.555], [6.049, 11.612, -14.544], [0.874, 4.261, -14.585], [6.39, 4.109, -14.54], [2.542, 9.724, -14.562], [6.566, 8.287, -14.429], [7.563, 6.324, -14.013], [5.978, 1.711, -13.88], [1.956, 2.08, -13.874], [4.841, 9.714, -13.727], [7.718, 10.188, -13.739], [3.374, 5.595, -13.683], [3.599, 12.012, -13.126], [4.612, 3.739, -13.001], [8.049, 0.357, -12.897], [0.782, 8.164, -12.665], [7.757, 4.007, -12.608], [3.424, 7.953, -12.505], [4.073, 1.865, -11.503], [4.112, 10.132, -11.415], [7.939, 6.138, -11.387], [8.023, 10.22, -11.355], [3.964, 5.812, -11.36], [0.002, 2.064, -11.165], [2.049, 10.031, -10.051], [1.949, 5.976, -9.984], [5.962, 6.06, -9.964], [6.055, 10.059, -9.93], [2.098, 2.006, -9.917], [5.969, 1.945, -9.868], [1.998, 8.027, -8.589], [2.066, 12.011, -8.539], [5.988, 4.027, -8.538], [5.987, 8.043, -8.522], [2.003, 4.008, -8.505], [6.029, 12.013, -8.447], [8.028, 8.022, -7.134], [3.977, 8.037, -7.117], [8.004, 3.991, -7.11], [0.049, -0.006, -7.102], [4.007, 4.039, -7.088], [4.017, 12.033, -7.06], [4.013, 2.02, -5.674], [4.01, 6.041, -5.673], [4.007, 10.022, -5.664], [8.031, 1.998, -5.676], [8.028, 6.016, -5.695], [8.034, 10.021, -5.687], [6.021, 10.034, -4.257], [6.021, 2.007, -4.257], [6.021, 6.021, -4.257], [2.007, 10.034, -4.257], [2.007, 2.007, -4.257], [2.007, 6.021, -4.257], [6.021, 0.0, -2.838], [6.021, 4.014, -2.838], [6.021, 8.028, -2.838], [2.007, 12.041, -2.838], [2.007, 4.014, -2.838], [2.007, 8.028, -2.838], [0.0, 8.028, -1.419], [0.0, 0.0, -1.419], [0.0, 4.014, -1.419], [4.014, 8.028, -1.419], [4.014, 0.0, -1.419], [4.014, 4.014, -1.419], [0.0, 10.034, 0.0], [0.0, 2.007, 0.0], [0.0, 6.021, 0.0], [4.014, 10.034, 0.0], [4.014, 2.007, 0.0], [4.014, 6.021, 0.0], [2.007, 6.021, 1.419], [2.007, 10.034, 1.419], [2.007, 2.007, 1.419], [6.021, 6.021, 1.419], [6.021, 10.034, 1.419], [6.021, 2.007, 1.419], [2.007, 8.028, 2.838], [2.007, 0.0, 2.838], [2.007, 4.014, 2.838], [6.021, 8.028, 2.838], [6.021, 0.0, 2.838], [6.021, 4.014, 2.838], [4.014, 4.014, 4.257], [4.014, 8.028, 4.257], [4.014, 0.0, 4.257], [8.028, 4.014, 4.257], [8.028, 8.028, 4.257], [8.028, 0.0, 4.257], [4.005, 6.011, 5.655], [3.988, 10.022, 5.705], [4.031, 2.031, 5.725], [8.024, 6.015, 5.66], [8.039, 10.007, 5.673], [8.062, 2.044, 5.683], [6.01, 6.022, 7.067], [6.03, 9.862, 7.072], [2.0, 6.051, 7.079], [6.077, 2.099, 7.126], [2.015, 2.108, 7.164], [1.979, 9.976, 7.162], [6.191, 11.979, 8.285], [1.755, 0.05, 8.479], [6.206, 4.108, 8.573], [1.927, 7.956, 8.574], [5.915, 7.916, 8.571], [2.147, 4.14, 8.646], [4.004, 0.017, 9.302], [4.224, 4.401, 10.004], [7.918, 7.517, 10.0], [3.934, 7.61, 10.113], [0.745, 2.593, 10.562], [6.524, 0.086, 10.653], [3.64, 10.07, 10.756], [6.95, 4.46, 10.971], [4.593, 1.828, 11.009], [1.864, 5.552, 10.998], [1.564, 0.219, 11.024], [7.531, 9.676, 11.234], [4.029, 5.986, 11.854], [6.813, 2.066, 12.047], [8.015, 6.266, 12.043], [2.636, 2.208, 12.164], [1.625, 10.166, 12.189], [5.553, 10.359, 12.203], [3.64, 11.921, 12.412], [2.483, 7.83, 12.356], [5.019, 3.788, 12.344], [6.339, 7.987, 12.513], [0.832, 3.857, 12.516], [7.777, 11.806, 12.561], [6.014, 5.796, 13.104], [0.475, 8.248, 13.203], [2.982, 4.348, 13.184], [3.555, 9.682, 13.275], [5.721, 0.334, 13.292], [0.692, 1.701, 13.307], [3.523, 6.78, 14.03], [6.171, 2.8, 14.132], [3.104, 1.287, 14.185], [0.403, 5.397, 14.143], [5.825, 9.334, 14.252], [0.873, 10.736, 14.26], [4.157, 3.274, 14.972], [2.937, 11.191, 15.022], [5.574, 7.174, 15.006], [0.211, 3.22, 15.016], [6.883, 11.286, 15.038], [1.538, 7.257, 15.06], [6.46, 4.886, 15.298], [7.796, 8.934, 15.349], [2.384, 4.949, 15.344], [5.072, 0.933, 15.374], [3.849, 8.868, 15.41], [1.132, 0.854, 15.39], [7.15, 1.41, 16.172], [1.839, 9.349, 16.219], [4.463, 5.402, 16.146], [2.192, 2.815, 16.154], [4.903, 10.825, 16.204], [7.54, 6.799, 16.181], [7.286, 10.414, 17.135], [1.894, 6.421, 17.156], [4.586, 2.42, 17.093], [2.301, 11.838, 17.123], [4.969, 7.837, 17.163], [7.63, 3.865, 17.118], [0.313, 0.351, 17.91], [2.959, 8.348, 18.006], [5.626, 4.357, 17.918], [1.692, 4.275, 17.938], [4.367, 0.281, 17.928], [7.047, 8.285, 17.975], [1.204, 10.044, 18.332], [3.863, 6.025, 18.294], [6.548, 2.066, 18.294], [2.595, 1.93, 18.24], [5.295, 9.986, 18.316], [7.924, 5.949, 18.288], [0.623, 2.394, 19.137], [3.294, 10.468, 19.15], [5.934, 6.399, 19.175], [3.663, 3.855, 19.072], [6.353, 11.976, 19.007], [0.949, 7.912, 19.172], [0.734, 11.537, 20.086], [3.262, 7.456, 20.142], [5.965, 3.543, 20.121], [3.709, 0.859, 20.089], [6.365, 8.915, 20.11], [1.012, 4.889, 20.051]]}}], "notes_on_the_results": {"notes": ["in cells 2 and 3 the two interfaces together are rich in the semiconductor's anions, as the search could choose among a face's endings and add atoms; a real contact with fewer to draw on could have another barrier", "the search could add or remove atoms at the chemical potentials given, as if from a reservoir, and the interface energy includes what that gained; had the two crystals been their only source, with pure elements left over, the same cells would give 2.13 J/m², or less if those elements reacted in turn"]}, "run_times": ["structure search with the learned potential PET-MAD, 5 runs (216 to 269 atoms): 833 to 1,794 s each on 16 vCPUs (AMD EPYC, Intel Xeon).", "r²SCAN relaxation in our DFT code (269 atoms): 283 s on 60 vCPUs (Intel Xeon).", "r²SCAN single point in our DFT code (269 atoms): 1,543 s on 60 vCPUs (Intel Xeon).", "r²SCAN relaxation in our DFT code, 3 runs (216 to 232 atoms): 373 to 475 s each on 16 vCPUs (AMD EPYC).", "r²SCAN single point in our DFT code, 3 runs (216 to 232 atoms): 172 to 456 s each on 60 vCPUs (Intel Xeon)."]}